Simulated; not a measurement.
{"formula": "C12H23NO4", "space_group": "Cc", "property": "Bader charges", "method": {"name": "r²SCAN+rVV10, with Bader's analysis of the density", "program": "our DFT code", "known_error": "In our tests on over 100 crystals, our DFT code's and VASP's mean charges of an element differed by 0.01 e in the median, and by about 0.3 e at most, in perchlorates, where our DFT code's match a calculation with all the electrons."}, "notes": ["Sites are numbered by element in the order of the structure's list, and are given only where an element's atoms differ by 0.05 e or more.", "A Bader charge is not an oxidation state: in a salt it's usually smaller, and in an alloy it also counts how the atoms share the space.", "Our own script averages the atoms' charges, and gives any maximum of the density on a bond between two like atoms of a non-metal or metalloid to those atoms.", "The remaining notes are on the crystal's structure and ground state.", "In a crystal of molecules, the gap in r²SCAN+rVV10 was typically 35 to 45% narrower than by G₀W₀ in our tests."], "values": {"mean_charges_e": {"C": 0.34, "H": 0.09, "O": -1.27, "N": -1.14}, "charges_of_unlike_sites_e": {"C1": 0.03, "C2": 1.7, "C3": 0.29, "C4": 0.01, "C5": -0.01, "C6": 0.04, "C7": 0.04, "C8": 0.0, "C9": 0.02, "C10": 1.66, "C11": 0.28, "C12": 0.01, "H1": 0.06, "H2": 0.0, "H3": 0.03, "H4": 0.03, "H5": 0.03, "H6": 0.04, "H7": 0.01, "H8": 0.02, "H9": 0.0, "H10": 0.02, "H11": 0.0, "H12": 0.02, "H13": 0.05, "H14": 0.01, "H15": 0.05, "H16": 0.06, "H17": 0.02, "H18": 0.01, "H19": 0.0, "H20": 0.66, "H21": 0.52, "H22": 0.0, "H23": 0.52}, "mean_basin_volumes_Å3": {"C": 7.7, "H": 6.1, "O": 17.3, "N": 10.6}}, "structure": {"cell": {"a": 13.281, "b": 10.957, "c": 9.526, "beta": 113.91}, "sites": [["C", "4a", 0, 0.0067, 0], ["C", "4a", 0.0448, 0.4128, 0.3291], ["C", "4a", 0.0596, 0.2124, 0.9276], ["C", "4a", 0.0875, 0.106, 0.0394], ["C", "4a", 0.1219, 0.4085, 0.4977], ["C", "4a", 0.1557, 0.281, 0.5609], ["C", "4a", 0.2398, 0.2809, 0.7266], ["C", "4a", 0.2691, 0.1519, 0.7872], ["C", "4a", 0.3306, 0.3716, 0.3303], ["C", "4a", 0.3463, 0.1439, 0.9538], ["C", "4a", 0.3555, 0.2362, 0.3527], ["C", "4a", 0.3851, 0.4494, 0.475], ["H", "4a", 0.0311, 0.1842, 0.8077], ["H", "4a", 0.0264, 0.0608, 0.5923], ["H", "4a", 0.0826, 0.4562, 0.5633], ["H", "4a", 0.0818, 0.2321, 0.5523], ["H", "4a", 0.1053, 0.1426, 0.1541], ["H", "4a", 0.1326, 0.2694, 0.9537], ["H", "4a", 0.1643, 0.0655, 0.0442], ["H", "4a", 0.1939, 0.4638, 0.5106], ["H", "4a", 0.1876, 0.2312, 0.4881], ["H", "4a", 0.1953, 0.0993, 0.7727], ["H", "4a", 0.207, 0.3317, 0.7978], ["H", "4a", 0.2408, 0.3791, 0.286], ["H", "4a", 0.307, 0.1017, 0.7215], ["H", "4a", 0.3151, 0.3286, 0.7374], ["H", "4a", 0.3132, 0.1942, 0.4173], ["H", "4a", 0.3287, 0.1908, 0.2417], ["H", "4a", 0.3353, 0.4693, 0.9662], ["H", "4a", 0.3534, 0.4066, 0.2394], ["H", "4a", 0.3884, 0.3982, 0.5759], ["H", "4a", 0.4227, 0.0264, 0.1161], ["H", "4a", 0.486, 0.1207, 0.3943], ["H", "4a", 0.4948, 0.4574, 0.897], ["H", "4a", 0.4908, 0.191, 0.5558], ["O", "4a", 0.0032, 0.4825, 0.7783], ["O", "4a", 0.0271, 0.3191, 0.2484], ["O", "4a", 0.3665, 0.0295, 1.0025], ["O", "4a", 0.3854, 0.2324, 0.0357], ["N", "4a", 0.4746, 0.2042, 0.4397]], "relaxed_in": "r²SCAN+rVV10", "starting_structure": "a measured one from the Crystallography Open Database"}, "ground_state": {"method": "r²SCAN+rVV10", "program": "our DFT code", "energy_above_hull_meV_per_atom": 84, "magnetic_order": "none"}, "notes_on_the_results": {"notes": ["The remaining notes are on the crystal's structure and ground state.", "Its volume ends 5% smaller than in the measured structure from which it began. The calculation leaves out thermal and zero-point expansion."]}, "run_times": {"this_property": ["Our DFT code, r²SCAN+rVV10 single point with Bader charges (80 atoms, 60 k-points): 57 s on 16 vCPUs (Intel Xeon)."]}}